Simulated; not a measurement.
{"step": "Ru(PhEt)(chd)* → Ru(cyclo[C(CHCH3)CHCHCHCHCH])(chd)* + H*", "covered_by": "H*, 8 in the cell, or 5.0 a nm²", "abbreviations": {"PhEt": "ethylbenzene, C8H10", "chd": "1,3-cyclohexadiene, C6H8"}, "face": "Ru(0001)", "about": "Part of a network of reactions for the thermal atomic layer deposition of Ru on itself. The slab was cut from the crystal at rev-vdW-DF2's lattice (a = 2.711, c = 4.276 Å), and is 6.4 Å thick, with its lowest 50% of atoms held. In rev-vdW-DF2's tests of this slab with Cl, CO and an adatom, a finer k-mesh than the energies' moved an energy of adsorption by up to 0.01 eV (0.5%), a wider cell (where the site was the same) by 0.01 eV (0.6%), and more held layers by 0.07 eV (3.3%), where the percentages are of those energies' mean size.", "method": "Plane-wave PAW DFT in our DFT code. rev-vdW-DF2 made the structures and vibrations, from starts that learned potentials proposed, and r²SCAN+rVV10, optB88-vdW and RPBE are single points on those structures. optB88-vdW is close kin to rev-vdW-DF2, so their agreement shows little. RPBE has no dispersion, so it binds large fragments too weakly, to the slab and to each other. A star marks what is adsorbed. Energies are electronic, with no zero-point energy unless they say so. PET-MAD ran with D3 dispersion. The slab is Ru100, with its lowest 50 atoms held, in a cell of 1.59 nm² by 27.5 Å, with a dipole correction. Its k-mesh is 2×2 shifted for structures and 3×3 shifted for energies, which are extrapolated from a Gaussian smearing of 0.2 eV. Each energy had a search for lower electronic states. rev-vdW-DF2's also tested for a magnet, and the other methods have spin only where it found one. In a bond or a structure the slab's atoms are marked (s) and the layer's (l), and z is from the slab's highest atom under the layer alone. Atoms count as bonded within 1.22 times the sum of their covalent radii plus 0.1 Å, and hollows of different stacking aren't told apart. Wavenumbers are with the slab held still, so by the reduced mass the stretch of a bond to one of its atoms is too low, by up to about half where that atom is much the lighter. The layer is held still too, so the stretch of a heavy atom's bond to one of its light atoms can be several times too low. The layer's copies are spectators, and whatever the equation names is added to them. Every structure has that same count, which stay whole on the slab but are arranged anew, and its energy is taken against the layer alone, as its own search arranged it, which needn't be the lowest way. What is added can squeeze the spectators into the rest of a small cell, which can cost more than on a wide face at this coverage. Only a metal atom that is added, bare or in a complex, may bond to spectators, and not if one of its ligands is their like. Any other bond to one counts as another species, and so as another step. Whether such a layer would form, or last at a process's temperature, isn't tested here. Each reactant and product is at its lowest found, in a cell of its own with the whole layer. But Ru(PhEt)(chd)* was sought by landing the free molecule, so a lower form may lie behind a barrier. A path may pass through such a form, and the values still count from the given one.", "the_layer_alone_in_rev-vdW-DF2": {"copies_by_their_bonds": {"H to 3 Ru": 8}}, "search": "The learned potential PET-MAD began 18 scans and 40 guesses with the bonds half made, tried tops in 64 further arrangements of the spectators, and refined the lowest. DFT tried 3 of its lowest paths, and a lower one may exist. Moves between sites, of the spectators too, are taken to be faster than the step.", "known_errors": ["Against 15 barriers of small molecules on Ru, Rh, Ir and NiAl, derived from measurements (three are those of functionals that match molecular beams, one of them RPBE), the mean absolute error was 0.41 eV (46% of the mean size) in rev-vdW-DF2, 0.50 (55%) in r²SCAN+rVV10, 0.35 (39%) in optB88-vdW and 0.16 (18%) in RPBE. On average rev-vdW-DF2 put the 7 from the gas 0.56 eV (77%) too low, the 5 splittings on the surface 0.29 eV (31%) too low and the 3 recombinations 0.28 eV (22%) too high. In rev-vdW-DF2, 29 differences between them of over 0.2 eV (0.87 on average) were 58% off, and 86% had the right sign. So rev-vdW-DF2 missed our pass mark (0.2 eV and 25%, with differences under 50% off and 85% right in sign). RPBE met it. Trends between faces are barely tested. No measured case had a halogen, a precursor or a large ligand, or was on Mo or a silicide.", "In all 26 whole reactions that were checked against tabulated enthalpies (of metal halides, carbonyls and RuO₄), all four methods put the way from the gaseous precursor to the film too far uphill, by a mean 1.6 to 1.9 eV a molecule (47% to 57% of the mean size). Their spread doesn't show this error, and how it's shared among the steps is unknown.", "That check is of clean faces. Among spectators only two values were checked, water's binding among O on Ru and CO's barrier to burning among O on Rh (with 0.44 of a layer, against the measured 0.5), and the mean absolute error was 0.18 eV (20% of the mean size) in rev-vdW-DF2, 0.33 (37%) in r²SCAN+rVV10, 0.18 (21%) in optB88-vdW and 0.27 (30%) in RPBE. These are too few for a pass.", "A lower arrangement may exist. A fragment that is no step's reactant has seldom had such a start.", "Of 161 random states and tops on covered faces, a search twice as long from another seed found one lower by over 0.1 eV for 29 (18%), by 1.12 eV at most, and only a higher one for 25. It found one for 1 of the 2 that had none.", "In 14 random cases with no spin in the narrower cells, VASP's r²SCAN+rVV10 gave the saddles' heights over their two ends within 0.008 eV of this program's on average (1.0% of their mean size), and 0.04 eV at worst."], "outcome": "The top is a saddle that was converged on DFT's forces, with a negative curvature along its mode. DFT relaxations from its two sides gave the structures before and after it. Those could stop at 0.05 eV/Å, so either may be a shelf and no true minimum.", "top_above_the_reactants_eV": {"covered": {"rev-vdW-DF2": 0.32, "r²SCAN+rVV10": 0.32, "optB88-vdW": 0.41, "RPBE": 0.51, "range": "0.19 eV, 49% of their mean size (0.09 eV without RPBE)"}, "clean": {"rev-vdW-DF2": 0.29, "r²SCAN+rVV10": 0.29, "optB88-vdW": 0.37, "RPBE": 0.45}}, "top_above_the_free_molecule_eV": {"covered": {"rev-vdW-DF2": -1.55, "r²SCAN+rVV10": -1.98, "optB88-vdW": -1.39, "RPBE": 0.98, "range": "2.96 eV, 201% of their mean size (0.59 eV without RPBE)", "signs": "differ, but only by RPBE's"}, "clean": {"rev-vdW-DF2": -1.66, "r²SCAN+rVV10": -2.1, "optB88-vdW": -1.48, "RPBE": 0.84}}, "rise_of_the_top_from_the_clean_face_eV": {"rev-vdW-DF2": 0.11, "r²SCAN+rVV10": 0.12, "optB88-vdW": 0.09, "RPBE": 0.14, "range": "0.05 eV, 43% of their mean size (0.03 eV without RPBE)", "signs": "agree"}, "rates": {"about": "By transition-state theory, at kT/h over the highest in free energy of the top and the two sides, with no tunnelling, diffusion or count of equivalent paths. Where two fragments meet, a constant is per site, and is to be multiplied by both coverages. The adsorbate's atoms vibrate harmonically on a rigid slab, with imaginary modes and those under 50 cm⁻¹ raised to that, which understates the entropy of what is loosely bound. They leave out the layer's own vibrations and the entropy of its arrangements. The products apart have no energy here, so no rise to them is counted.", "°C": [200, 300, 400], "forward": {"rev-vdW-DF2_zero_point_change_to_the_top_eV": -0.14, "rev-vdW-DF2_prefactor_over_the_top_at_300_°C_per_s": "8.6e+12", "log10_rate_constant_per_s": {"rev-vdW-DF2": [11.0, 11.4, 11.7], "r²SCAN+rVV10": [10.9, 11.3, 11.6], "optB88-vdW": [10.0, 10.6, 11.0], "RPBE": [9.0, 9.8, 10.3], "range": [2.0, 1.6, 1.4], "range_without_RPBE": [1.0, 0.8, 0.7]}}, "from_the_gas": {"about": "Of an ideal gas that is trapped at every collision, and then either leaves or takes this step, on 15 sites a nm². It assumes a free way to where the path begins, which may be a ready hole in the layer, so the real chance may be orders of magnitude lower.", "collisions_per_site_and_s_at_10_Pa": [4800.0, 4300.0, 4000.0], "log10_chance_per_collision_if_the_way_in_is_free": {"rev-vdW-DF2": [0.0, 0.0, 0.0], "r²SCAN+rVV10": [0.0, 0.0, 0.0], "optB88-vdW": [0.0, 0.0, 0.0], "RPBE": [-14.0, -12.4, -11.2], "range": [14.0, 12.4, 11.2], "range_without_RPBE": [0.0, 0.0, 0.0]}}}, "in_rev-vdW-DF2": {"apart": {"Ru(PhEt)(chd)*": "C to 1 Ru (×5)", "H*": "H to 3 Ru"}, "along_the_path": {"before": {"eV_against_the_top_on_the_structures_mesh": -0.31, "parting_C6–H8_Å": 1.14, "bonded": "C to 1 Ru (×4)"}, "top": {"eV_against_the_top_on_the_structures_mesh": 0.0, "parting_C6–H8_Å": 1.47, "bonded": "C to 1 Ru (×4); H to 1 Ru"}, "after": {"eV_against_the_top_on_the_structures_mesh": -0.52, "parting_C6–H8_Å": 2.31, "bonded": "C to 1 Ru (×4); H to 3 Ru"}}, "at_the_top": {"bonds_to_the_slab_Å": {"C6–Ru(s)": [2.39], "H8–Ru(s)": [1.7], "C10–Ru(s)": [2.25], "C14–Ru(s)": [2.26], "C18–Ru(s)": [2.24]}, "own_bonds_Å": {"C2–C6": 1.52, "Ru1–C9": 2.28, "C6–C9": 1.47, "Ru1–C10": 2.32, "C9–C10": 1.46, "Ru1–C12": 2.25, "C10–C12": 1.46, "Ru1–C14": 2.28, "C12–C14": 1.46, "Ru1–C16": 2.25, "C14–C16": 1.46, "Ru1–C18": 2.31, "C9–C18": 1.47, "C16–C18": 1.46, "Ru1–C20": 2.14, "Ru1–C22": 2.13, "C20–C22": 1.43, "Ru1–C24": 2.15, "C22–C24": 1.44, "C24–C26": 1.52, "C26–C29": 1.54, "Ru1–C32": 2.15, "C20–C32": 1.43, "C29–C32": 1.52}, "bader_charge_e": -0.16, "bader_charges_e": {"Ru1": 0.62, "C2": 0.03, "C6": -0.08, "C9": -0.07, "C10": -0.17, "C12": -0.15, "C14": -0.17, "C16": -0.15, "C18": -0.18, "C20": -0.1, "C22": -0.11, "C24": -0.1, "C26": 0.06, "C29": 0.06, "C32": -0.1}, "work_function_eV": {"the_layer_alone": 5.3, "with_it": 4.09}, "wavenumbers_cm-1": "847i 28 30 50 67 69 82 100 120 131 149 173 208 232 248 274 278 297 362 376 389 409 434 443 457 492 514 527 549 561 564 609 709 740 783 785 793 815 830 841 855 862 862 887 894 918 935 942 951 985 995 1005 1009 1038 1049 1079 1087 1096 1111 1124 1162 1164 1222 1229 1240 1287 1298 1299 1311 1339 1356 1359 1368 1383 1394 1411 1416 1425 1435 1438 1450 1751 2897 2911 2926 2951 2966 2971 2991 3004 3021 3023 3036 3047 3052 3059 3066 3073 3074", "to_the_nearest_spectators_Å": ["H17–H(l) 2.45", "H13–H(l) 2.64", "H5–H(l) 2.66"], "structure_Å": "Ru1 0.00 0.00 3.99; C2 3.69 0.94 3.23; H3 4.56 1.61 3.25; H4 3.36 0.75 4.26; H5 4.03 -0.01 2.79; C6 2.56 1.57 2.43; H7 2.31 2.57 2.81; H8 3.40 2.15 1.39; C9 1.32 0.78 2.30; C10 1.33 -0.68 2.22; H11 2.23 -1.22 2.51; C12 0.07 -1.41 2.24; H13 0.10 -2.49 2.43; C14 -1.22 -0.74 2.22; H15 -2.12 -1.29 2.52; C16 -1.21 0.71 2.24; H17 -2.15 1.24 2.43; C18 0.03 1.47 2.22; H19 -0.01 2.53 2.51; C20 0.98 -0.29 5.87; H21 2.06 -0.37 5.94; C22 0.32 0.98 5.86; H23 0.89 1.91 5.92; C24 -1.09 0.92 5.60; H25 -1.59 1.87 5.39; C26 -1.95 -0.13 6.28; H27 -2.92 -0.19 5.76; H28 -2.18 0.19 7.31; C29 -1.25 -1.50 6.28; H30 -1.13 -1.89 7.31; H31 -1.86 -2.25 5.74; C32 0.11 -1.41 5.61; H33 0.61 -2.37 5.42; Ru(s) 2.57 1.52 0.04; Ru(s) 1.22 -0.87 -0.01; Ru(s) -1.53 -0.84 -0.02; Ru(s) -0.17 1.54 -0.02; H(l) -2.90 3.11 1.05; H(l) -1.57 -3.99 1.05; H(l) 5.26 -1.63 1.07"}}, "notes": ["In RPBE the reactant lies above the free molecule at this structure, so barriers and rates from that state mean little there."], "doubts": ["The barrier to getting through the layer from the gas has no estimate here, and may be what limits this step."], "run_times": ["a search for a fragment's layers with the learned potential PET-MAD (138 atoms): 2,236 s on 16 vCPUs (AMD EPYC).", "anneals by molecular dynamics, and relaxations with a learned potential, and not DFT (108 atoms): 97 s on one shared H100.", "relaxations with a learned potential, and not DFT (108 atoms): 1 s on one shared H100.", "rev-vdW-DF2 relaxation of a slab in our DFT code, 5 runs (108 atoms): 61 to 98 s each on 16 vCPUs (AMD EPYC).", "rev-vdW-DF2 single point on a slab in our DFT code, with a search for lower electronic states, 4 runs (108 to 141 atoms): 52 to 1,127 s each on 16 vCPUs (AMD EPYC).", "a search for a fragment's poses with the learned potential PET-MAD (133 atoms): 677 s on 16 vCPUs (AMD EPYC).", "a search for a step's saddles with the learned potential PET-MAD, 2 runs (133 to 141 atoms): 1,021 to 2,192 s each on 16 vCPUs (AMD EPYC, Intel Xeon).", "a search for a fragment's poses among spectators with the learned potential PET-MAD (141 atoms): 427 s on 16 vCPUs (AMD EPYC).", "rev-vdW-DF2 search for a saddle and its ends in our DFT code, with the learned potential PET-MAD choosing the steps (141 atoms): 3,206 s on 16 vCPUs (Intel Xeon).", "r²SCAN+rVV10 single point on a slab in our DFT code, with a search for lower electronic states, 2 runs (108 to 141 atoms): 416 to 448 s each on 16 vCPUs (AMD EPYC).", "optB88-vdW single point on a slab in our DFT code, with a search for lower electronic states, 2 runs (108 to 141 atoms): 87 to 304 s each on 16 vCPUs (AMD EPYC, Intel Xeon).", "RPBE single point on a slab in our DFT code, with a search for lower electronic states, 2 runs (108 to 141 atoms): 66 to 136 s each on 16 vCPUs (AMD EPYC).", "rev-vdW-DF2 force constants of an adsorbate by finite differences in our DFT code, 6 runs (141 atoms): 1,603 to 5,842 s each on 16 vCPUs (AMD EPYC, Intel Xeon)."]}